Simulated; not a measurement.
{"property": "migration barrier, by several methods", "host": "ZnTe", "host_structure": "zinc-blende", "defect": "interstitial Zr", "charge": 1, "unpaired_electrons": 3, "definition": "The highest point of the lowest path that was found on which the guest can travel without end in at least one direction, counted from the defect's lowest form (a form is a relaxed local minimum), at a fixed charge and spin. As for diffusion in equilibrium, the path needn't pass through that form, though a guest that starts there has to get out of it first. The guest may take a host atom's site while that atom stays beside it (within 3.3 Å for the lowest form, unless the path has a lower one, and about 4.7 Å on the way, or 0.3 Å more in the larger cell). It leaves out the energy to form the defect, and any trapping at others. That path is r²SCAN's, for travel in all three dimensions. A rough first look in r²SCAN tried the charges +4, +3, +2, +1 and 0. This one was taken as the lowest of those over part of the gap. It needn't be the stable one at a given Fermi level.", "in_every_method": "The structures are r²SCAN's, in fixed supercells on the host's r²SCAN lattice, and the other methods' values are at those. A method shares the doubts of those that it builds on. There is no zero-point, thermal or spin–orbit term, and the two functionals have no added dispersion term. The number of unpaired electrons is held. A charged cell has a uniform background, and no correction, which would nearly cancel in a barrier.", "check_against_measurements": "Only the two functionals were set against measurements of anything like this defect. The search can miss a lower form or path, which no later method would mend, and a measured barrier can include trapping or be along a harder direction.", "methods": [{"method": "r²SCAN", "program": "dft", "how": "Plane-wave PAW DFT, on the host's r²SCAN lattice, with the supercell fixed and all atoms free. Forms were relaxed from many starts and joined by climbing-image elastic bands, in r²SCAN at 420 eV, in 64 sites with 2×2×2 k-points. The search then went on from its low forms and hops in 128 sites with one mean-value k-point. In all it took 139 relaxations and 56 bands in r²SCAN. r²SCAN's barrier is from single points on the deciding structures, at 520 eV with 2×2×2 k-points. Those runs were made earlier, and aren't among the times below.", "known_error": "It missed 10 loosely measured barriers of interstitials, most in nitrides, by 0.43 eV on average (at worst 1.15 too low).", "doubts": ["Some of these results are doubtful; see the notes after them."], "barrier_eV": 2.01, "notes_on_the_results": {"doubts": ["The search reached its limit of time before it had tried every likely hop, so a lower path is likelier than usual.", "If the spin changes on the way, to 1 unpaired electrons, the barrier in r²SCAN could be as low as 1.38 eV. The crossing between the spins wasn't calculated."]}}, {"method": "HSE06", "program": "dft", "how": "r²SCAN's value, plus the change from r²SCAN to HSE06 in self-consistent single points, in 64 sites at 520 eV with 2×2×2 k-points.", "known_error": "With its own structures it did about as well as r²SCAN on those.", "barrier_eV": 2.14}, {"method": "RPA+ on r²SCAN's orbitals", "program": "dft", "how": "r²SCAN's value, plus the change from r²SCAN to exact exchange with random-phase correlation and a local short-range correction, evaluated once on r²SCAN's orbitals. That is for the whole cell of 64 sites at 500 eV, without the cores' correlation, at the one k-point (½, ½, 0).", "known_error": "It wasn't checked on this sort of defect, and was no nearer than r²SCAN to other guests' measured barriers. Another k-point moved its change by up to 0.24 eV in a test with a small gap, and by 0.03 or less in four others.", "barrier_eV": 2.1, "each_run_with_its_scf": ["46.2 minutes on 60 vCPUs, with 40 GiB", "36.8 minutes on 60 vCPUs, with 39 GiB"]}, {"method": "RPA+ on HSE06's orbitals", "program": "dft", "how": "HSE06's value, plus the change from HSE06 to exact exchange with random-phase correlation and a local short-range correction, evaluated once on HSE06's orbitals. That is for the whole cell of 64 sites at 500 eV, without the cores' correlation, at the one k-point (½, ½, 0).", "known_error": "It wasn't checked on this sort of defect, and was no nearer than r²SCAN to other guests' measured barriers. Other k-points moved its change by up to 0.05 eV in five hops in Si and Ge.", "barrier_eV": 2.1, "each_run_with_its_scf": ["44.0 minutes on 60 vCPUs, with 58 GiB", "75.2 minutes on 60 vCPUs, with 58 GiB"]}, {"method": "CCSD(T) embedded in RPA+", "program": "dft", "how": "The value in RPA+ on HSE06's orbitals, plus the change when coupled cluster with singles, doubles and perturbative triples replaces it for a region around the defect, in the same cell and at the same k-point. It keeps about 8 to 11 virtual natural orbitals for each occupied one, with an MP2 correction for more. The rest of the crystal stays in RPA+.", "known_error": "It wasn't checked on this sort of defect, and was no nearer than r²SCAN to other guests' measured barriers. A larger region or more virtual orbitals moved it by up to 0.03 eV in five simple closed-shell hops.", "why_null": "It wasn't run, since a region of whole shells, with all the nearest neighbours of the atoms that change, would have over about 33 occupied orbitals, the limit that was set for these machines' memory.", "barrier_eV": null}], "structures": {"about": "r²SCAN's places in the smaller cell, in Å, of the atoms near the change, at the minimum and then at the saddle, where like atoms are paired by nearness. The saddle needn't lie beside the minimum, so the arrows needn't show a single hop, and an atom's periodic image may be nearer to the guest than the place that is shown.", "unit_cell_ang": [[6.114, 0.0, 0.0], [0.0, 6.114, 0.0], [0.0, 0.0, 6.114]], "supercell_ang": [[0.0, 0.0, 12.228], [12.228, 0.0, 0.0], [0.0, 12.228, 0.0]], "atoms": ["Zr 0.00 0.00 0.00 → 0.71 -0.76 -0.76", "Zn -1.63 -1.62 -1.63 → -1.79 -1.59 -1.60", "Zn 1.62 -1.63 1.64 → 1.59 -1.62 1.77", "Zn 1.64 1.63 -1.62 → 1.59 1.76 -1.62", "Te 0.00 -3.10 0.00 → -0.03 -3.34 0.11", "Te 0.00 0.00 -3.10 → -0.03 0.10 -3.33", "Zn -1.63 1.63 1.63 → -1.50 1.49 1.50", "Te 3.10 0.00 0.01 → 3.29 0.07 0.07", "Te 0.00 3.10 0.00 → 0.00 3.09 0.01", "Te -3.11 0.00 0.01 → -3.12 0.01 0.01", "Te 0.00 0.01 3.11 → 0.00 0.00 3.10"]}, "run_times": ["r²SCAN single point, in the DFT code, 2 runs (65 atoms): 208 to 402 s each on 16 vCPUs (Intel Xeon).", "HSE06 single point, in the DFT code, 2 runs (65 atoms): 470 to 567 s each on 16 vCPUs (AMD EPYC, Intel Xeon).", "HSE06 single point, in the DFT code (65 atoms): 1,344 s on 60 vCPUs (Intel Xeon).", "RPA+ single point on r²SCAN's orbitals, in the DFT code, 2 runs (65 atoms): 2,211 to 2,774 s each on 60 vCPUs (AMD EPYC).", "RPA+ single point on HSE06's orbitals, in the DFT code, 2 runs (65 atoms): 2,639 to 4,512 s each on 60 vCPUs (AMD EPYC, Intel Xeon)."]}